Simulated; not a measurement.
{"material": "amorphous Si₂N₂O", "defect": "Y in place of Si", "method": "These results are calculated by density functional theory, in the hybrid HSE06 unless a key names another functional. The film is modelled by 6 periodic cells, with no surface, which were chosen from 32 for a low energy, a wide gap and few dangling bonds. First the learned potential PET-MAD-S 1.6 quenched 1 from the melt at about 60 K/ps, with springs to keep hot anions from pairing; learned NEP potentials quenched 5 from the melt at about 4 K/ps and a chosen density, with springs against gas molecules, and the learned PET-MAD-S 1.6 annealed those. r²SCAN then aged each by keeping whichever of over 100 local disturbances lowered it, and r²SCAN+rVV10 relaxed it to zero stress. Plain r²SCAN then relaxed its atoms once more. Each site is a random Si atom of a cell. The film only relaxes about the defect, and isn't melted or annealed with it, so an impurity that was there during growth may be bonded otherwise. Our plane-wave PAW DFT code relaxed each charge at fixed volume and spin, first in r²SCAN (500 eV) from distorted starts and from the neighbouring charges' structures, and then in HSE06 (450 eV) from the best of those, at the k-point (¼, ¼, ¼), with Γ too for the band edges. Spin–orbit coupling and zero-point motion are left out. Charged cells have Kumagai and Oba's correction, and vertical levels that of Gake et al., both in our own code, with the film's dielectric constants from perturbation theory in r²SCAN, at Γ in one to three of its cells.", "known_error": "In our tests, mostly on vacancies, H and main-group guests in oxides and nitrides, a site's thermodynamic level in HSE06 moved by 0.05 eV in VASP at the same structures (root mean square), by 0.2 in a cell four times as large, and by 0.2 with 60% more starts, which moved a mean of six sites by 0.1. Most hardly moved, and a few by 1 eV or more. Those starts moved HSE06's vertical levels by 0.4 eV, and formation energies in both HSE06 and r²SCAN by 0.2, apart from two sites in Si₃N₄. Where we compared them, HSE06's gaps of such cells lay from about 1.5 eV under measured ones (SiO₂ and AlN) to about 1 over (Nb₂O₅), so whether a level near an edge is in a real film's gap isn't settled.", "check_against_measurements": "We found no measured level of an identified defect in an amorphous nitride. In HSE06, eleven vertical levels in amorphous oxides were 0.9 eV from measured absorption, photoemission and detrapping energies (root mean square), which misses our bar of 0.6, though an absorption also has the attraction that these leave out. The error in a change was 1.2 eV, against 2.1 for predicting none. HSE06's thermodynamic levels in two silicate glasses failed against redox potentials in melts: under 80% of pairs were in order, and changes were worse than predicting none. A melt compensates each charge and these cells don't, and the errors follow the defect's charge, by about 1 eV for each unit.", "definitions": "A level is the Fermi level at which two relaxed charges are equal in energy, whatever barrier lies between them. A vertical level keeps the atoms of its first charge, and has no attraction between electron and hole. Each method's edges are its own highest filled and lowest empty levels of the same cell with nothing added. They can be tail states, and they and the film's own traps can lie on the miscoordinated atoms that a fast quench leaves. U is the level at which a charge gains an electron less that at which it loses one. It is given only at sites where every carrier is on or beside the defect, and the spin on the Y changes in both steps with no bond between anions made or broken, so its mean needn't be the difference of the mean levels. A carrier counts as spread if under about half of it lies in a sphere of 15 atoms' volume. So small a cell can't hold a shallow, hydrogen-like state. A state with no unpaired electron is spin-restricted. Each method has its own state of each charge, which is the lowest that it found, except that one with a spread carrier has to be 0.7 eV lower to count, and one with a carrier trapped elsewhere 0.5 eV. Charges that weren't tried can be lower, as the film itself can trap further carriers. A bond is any contact within 0.45 Å of the covalent radii's sum that no third atom bridges at over 80°. Formation energies have the Fermi level at the method's own valence edge, and exchange atoms with hcp Y and Si. They leave out what the glass itself gained, where undoing the defect shows a gain. If the Y held all the change, its formal valence would be the charge plus 4. An atom's spin or share is that in its Voronoi cell.", "charges_tried": ["0", "−1"], "site": "6 of 6", "place_angstrom": [7.42, 9.69, 3.92], "bonds_of_the_Si_that_was_there_in_r2scan": "O at 1.63, N at 1.75, N at 1.78, N at 1.79 Å", "the_host_cells_atoms_by_number_of_bonds_in_r2scan": {"N": {"3": 44}, "O": {"2": 20, "3": 2}, "Si": {"4": 42, "5": 2}}, "structure_before_relaxing_made_from_the_r2scan_host": {"lattice_angstrom": [[10.602, 0.083, -0.054], [0.084, 11.062, -0.032], [-0.054, -0.032, 10.816]], "positions_angstrom": {"N1": [1.18, 4.73, 6.43], "N2": [1.58, 5.72, 3.87], "N3": [7.95, 3.45, 2.6], "N4": [6.39, 2.63, 0.89], "N5": [0.71, 10.54, 4.69], "N6": [7.68, 6.04, 6.36], "N7": [5.09, 1.87, 3.32], "N8": [0.5, 0.35, 10.41], "N9": [1.75, 10.67, 7.6], "N10": [3.73, 3.99, 5.15], "N11": [10.57, 3.55, 3.62], "N12": [10.17, 7.51, 6.52], "N13": [0.47, 1.92, 6.33], "N14": [1.13, 6.64, 10.46], "N15": [5.77, 1.3, 9.47], "N16": [9.42, 2.08, 1.14], "N17": [5.32, 9.5, 9.59], "N18": [10.58, 5.58, 1.64], "N19": [3.13, 9.51, 5.32], "N20": [6.38, 7.42, 2.72], "N21": [7.07, 0.59, 7.64], "N22": [2.62, 10.17, 10.61], "N23": [6.09, 7.38, 8.45], "N24": [8.04, 8.15, 4.47], "N25": [5.72, 9.97, 3.44], "N26": [0.22, 8.9, 9.09], "N27": [7.38, 8.5, 0.16], "N28": [8.34, 10.9, 10.56], "N29": [8.08, 9.09, 7.98], "N30": [3.73, 8.57, 7.42], "N31": [8.54, 4.3, 10.58], "N32": [3.04, 10.73, 2.77], "N33": [9.77, 10.49, 6.89], "N34": [2.86, 6.34, 1.61], "N35": [1.71, 4.02, 0.22], "N36": [4.87, 0.29, 1.04], "N37": [4.46, 8.61, 1.33], "N38": [9.27, 6.07, 4.09], "N39": [8.59, 10.11, 2.65], "N40": [3.58, 7.42, 9.87], "N41": [3.68, 2.65, 10.72], "N42": [8.71, 1.93, 9.42], "N43": [9.44, 1.37, 3.97], "N44": [8.12, 6.32, 1.61], "O45": [0.46, 10.69, 2.09], "O46": [4.87, 2.58, 7.28], "O47": [5.35, 7.4, 5.78], "O48": [2.03, 2.79, 8.4], "O49": [5.41, 4.29, 3.02], "O50": [7.57, 10.56, 5.29], "O51": [3.0, 5.02, 9.05], "O52": [4.33, 0.14, 7.2], "O53": [5.16, 5.25, 7.16], "O54": [7.67, 3.92, 7.96], "O55": [6.46, 3.69, 5.6], "O56": [5.51, 6.3, 0.45], "O57": [1.63, 7.01, 8.02], "O58": [2.65, 6.65, 5.86], "O59": [9.03, 3.58, 5.77], "O60": [1.61, 8.43, 3.27], "O61": [1.81, 1.58, 1.53], "O62": [2.93, 3.52, 2.62], "O63": [3.9, 7.56, 3.81], "O64": [10.26, 3.92, 8.35], "O65": [10.0, 8.79, 0.72], "O66": [9.3, 6.73, 10.06], "Si67": [0.99, 6.46, 6.71], "Si68": [0.83, 3.27, 7.41], "Si69": [1.46, 5.56, 0.87], "Si70": [4.6, 0.22, 2.77], "Si71": [0.49, 0.11, 6.39], "Si72": [4.19, 3.35, 3.59], "Si73": [10.58, 5.25, 3.33], "Si74": [7.97, 6.9, 3.22], "Si75": [5.02, 3.87, 6.34], "Si76": [5.09, 8.48, 2.91], "Si77": [1.33, 10.3, 9.33], "Si78": [4.08, 7.1, 0.64], "Si79": [2.56, 2.9, 1.18], "Si80": [10.09, 2.6, 5.0], "Si81": [8.82, 3.58, 9.04], "Si82": [7.42, 0.81, 9.34], "Si83": [8.55, 9.61, 0.88], "Si84": [2.66, 3.58, 9.68], "Si85": [7.76, 4.31, 6.38], "Si86": [2.15, 9.88, 3.95], "Si87": [10.47, 7.86, 10.28], "Si88": [4.6, 8.18, 8.77], "Si89": [8.03, 3.11, 0.84], "Si90": [3.24, 10.12, 6.94], "Si91": [9.8, 8.94, 7.67], "Si92": [5.43, 1.14, 7.81], "Si93": [4.38, 9.95, 0.17], "Si94": [2.38, 5.04, 5.22], "Si95": [8.05, 10.49, 6.83], "Si96": [1.72, 11.09, 1.07], "Si97": [9.41, 2.57, 2.75], "Si98": [3.81, 7.97, 5.78], "Si99": [6.9, 8.67, 9.28], "Si100": [6.31, 2.99, 2.57], "Si101": [2.34, 6.48, 9.31], "Si102": [8.84, 7.02, 5.48], "Si103": [10.1, 10.91, 3.35], "Si104": [6.14, 6.57, 6.96], "Si105": [2.43, 7.05, 3.11], "Si106": [5.16, 1.74, 0.12], "Si107": [9.22, 5.72, 0.52], "Si108": [6.75, 7.16, 1.07], "Si109": [9.57, 1.02, 10.62], "Y110": [7.42, 9.69, 3.92]}}, "gap_in_hse06_ev": 4.62, "gap_in_r2scan_ev": 3.67, "levels": [{"charges": "0/−1", "above_valence_edge_in_hse06_ev": 1.25, "below_conduction_edge_in_hse06_ev": 3.37, "above_valence_edge_in_r2scan_ev": 0.75, "notes_on_hse06": ["Here the spin changes on the atoms beside the Y, and hardly on the Y itself."]}], "vertical_levels": [{"from_charge": "0", "to_charge": "−1", "above_valence_edge_in_hse06_ev": 2.57, "below_conduction_edge_in_hse06_ev": 2.05}], "states_in_hse06": [{"charge": "0", "unpaired_electrons": 1, "carriers": "on or beside the defect", "lowest_of_the_charges_tried_at_fermi_levels": "below 1.25 eV", "formation_energy_in_r2scan_ev": 1.05, "bonds_of_the_added_Y": "O at 2.07, N at 2.14, N at 2.18, N at 2.49, N at 2.75 Å", "atoms_with_most_spin": [{"atom": "N24", "spin": 0.73, "from_the_added_atom_angstrom": 2.5, "bonds": "Si at 1.73, Si at 1.76, Y at 2.49 Å"}, {"atom": "N38", "spin": 0.16, "from_the_added_atom_angstrom": 4.8, "bonds": "Si at 1.73, Si at 1.74, Si at 1.80 Å"}], "other_minima": [{"uncorrected_energy_over_this_in_hse06_ev": -0.31, "unpaired_electrons": 1, "carriers": "some trapped elsewhere in the film"}, {"uncorrected_energy_over_this_in_hse06_ev": 0.82, "unpaired_electrons": 1}], "unpaired_electrons_tried_in_either_method": [1], "starts": {"HSE06": 4, "r²SCAN": 11}, "largest_force_ev_per_angstrom": 0.028, "relaxed_positions_of_atoms_that_moved_over_0.15_angstrom": {"N8": [0.33, 0.64, 9.81], "N12": [10.21, 7.4, 6.66], "N20": [6.48, 7.66, 2.88], "N24": [8.41, 8.22, 4.57], "N25": [5.4, 10.14, 3.49], "N29": [8.21, 9.01, 8.3], "N32": [2.93, 10.83, 2.79], "N33": [9.67, 10.35, 6.8], "N39": [8.79, 10.16, 2.45], "N42": [8.4, 2.15, 9.71], "N44": [8.16, 6.44, 1.71], "O45": [0.54, 10.71, 1.96], "O50": [6.97, 9.73, 6.0], "O56": [5.57, 6.38, 0.62], "O61": [1.74, 1.58, 1.28], "Si74": [8.08, 7.06, 3.29], "Si89": [8.05, 3.02, 0.67], "Si95": [7.94, 10.26, 7.12], "Si96": [1.99, 11.06, 1.32], "Si102": [8.94, 6.93, 5.59], "Si103": [10.16, 10.91, 3.19], "Si108": [6.78, 7.28, 1.22], "Y110": [7.42, 10.47, 4.12]}}, {"charge": "−1", "unpaired_electrons": 0, "lowest_of_the_charges_tried_at_fermi_levels": "above 1.25 eV", "formation_energy_in_r2scan_ev": 1.79, "correction_included_in_hse06_ev": 0.1, "bonds_of_the_added_Y": "O at 2.05, N at 2.15, N at 2.17, N at 2.20, N at 2.67 Å", "unpaired_electrons_tried_in_either_method": [0], "starts": {"HSE06": 1, "r²SCAN": 9}, "largest_force_ev_per_angstrom": 0.014, "relaxed_positions_of_atoms_that_moved_over_0.15_angstrom": {"N8": [0.32, 0.65, 9.79], "N12": [10.21, 7.4, 6.66], "N20": [6.51, 7.77, 2.87], "N21": [7.18, 0.72, 7.74], "N24": [8.38, 8.14, 4.61], "N25": [5.3, 10.12, 3.51], "N29": [8.18, 9.06, 8.26], "N32": [2.9, 10.85, 2.79], "N33": [9.66, 10.37, 6.78], "N36": [4.72, 0.35, 1.03], "N39": [8.78, 10.23, 2.41], "N42": [8.4, 2.18, 9.75], "N44": [8.16, 6.47, 1.73], "O45": [0.53, 10.73, 1.96], "O50": [6.84, 9.99, 6.06], "O56": [5.58, 6.42, 0.65], "O61": [1.74, 1.59, 1.26], "Si70": [4.47, 0.32, 2.76], "Si74": [8.12, 7.05, 3.34], "Si77": [1.26, 10.42, 9.27], "Si81": [8.75, 3.71, 9.1], "Si89": [8.06, 3.03, 0.69], "Si95": [7.93, 10.36, 7.11], "Si96": [1.98, 11.07, 1.32], "Si102": [8.95, 6.91, 5.55], "Si103": [10.14, 10.94, 3.19], "Si108": [6.81, 7.33, 1.23], "Y110": [7.37, 9.99, 4.08]}}]}